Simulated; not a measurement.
{"formula": "K2NaMnCl6", "space_group": "I4/m", "property": "refractive index and optical absorption", "method": {"name": "r²SCAN+U+rVV10 by independent particles, moved to HSE06's gap, without excitons, local fields, phonons or spin–orbit coupling", "program": "dft", "known_error": "We have no test on magnets, and in our tests on 54 other crystals with direct gaps over 1.2 eV, it missed the refractive index measured below the gap by 3% on average."}, "notes": ["The onsets share the error of HSE06's gap. In our tests on 44 magnetic insulators of 3d metals, HSE06 missed the measured gap, mostly an edge of absorption, by 0.7 eV on average, and was usually too wide.", "Coordinates of k are in the reciprocal axes of the conventional cell.", "The remaining notes are on the crystal's structure and ground state.", "In our tests on five chlorides and bromides, the gap in r²SCAN with a U was up to 1.5 eV too narrow.", "r²SCAN+U+rVV10 can choose the wrong magnetic order, or give one to a crystal that really has none."], "caution": "Some of these results are doubtful; see the notes after them.", "values": {"refractive_index_at_long_wavelengths": 1.79, "electronic_permittivity": 3.22, "refractive_index_at_589_nm": 1.64, "refractive_index_at_589_nm_by_polarisation": {"across c": 1.9, "along c": 1.12}, "birefringence_at_long_wavelengths": 0.138, "birefringence_at_589_nm": 0.782, "abbe_number": null, "onset_of_direct_absorption_at_1_per_μm_eV": 2.0, "onset_above_band_gap_eV": 0.18, "onset_of_direct_absorption_at_10_per_μm_eV": 2.03, "direct_absorption_at_589_nm_per_μm": 8.0, "efficiency_of_an_ideal_solar_cell_0.5_μm_thick_by_direct_absorption_percent": 15.3}, "structure": {"cell": {"a": 6.835, "c": 10.634}, "sites": [["K", "4d", 0, 0.5, 0.25], ["Na", "2a", 0, 0, 0], ["Mn", "2b", 0, 0, 0.5], ["Cl", "4e", 0, 0, 0.2548], ["Cl", "8h", 0.2062, 0.3348, 0]], "relaxed_in": "r²SCAN+U+rVV10 (U = 1.7 eV on Mn)", "starting_structure": "a calculated one from the Open Quantum Materials Database"}, "ground_state": {"method": "r²SCAN+U+rVV10", "program": "dft", "energy_above_hull_meV_per_atom": 18, "magnetic_order": "ferromagnetic"}, "notes_on_the_results": {"notes": ["Every transition is moved up by 1.10 eV, which makes the least direct gap 2.00 eV, as in HSE06. The band gap in HSE06 is 1.82 eV, and without phonons nothing is absorbed between the two.", "The transition across r²SCAN+U+rVV10's least direct gap, at the zone-boundary point k = (0.5, 0.5, 0.5), is weak: its Kane energy 2|p|²/m is 0.12 eV, as a mean over polarisations (0.00 across c and 0.37 along c). The first transition at that point whose mean Kane energy is 1 eV or more lies 2.85 eV higher. But absorption is strong just above that gap, so the transition across the least direct gap doesn't describe the edge.", "Up to 9 eV, the mean ε₂, smoothed by 0.1 eV, has 6 peaks, of which the lowest in energy and the most prominent are 0.96 at 2.1 eV, 1.7 at 2.9 eV, 2.4 at 5.0 eV and 1.5 at 6.3 eV.", "Light of 589 nm lies above the direct gap, so the index there is the real part of a complex one, which we haven't tested and which can change fast with the wavelength. The mean index doesn't rise from 656 nm to 486, where it is 1.98 and 1.94, so it has no Abbe number.", "The mean indices, the absorption, its onsets and the efficiency are from n and k averaged over the three principal polarisations, whose permittivities are the eigenvalues of the complex tensor. The electronic permittivity is the mean of those eigenvalues in the static limit, and so needn't be the mean index squared. At 589 nm the three polarisations have indices of 1.12, 1.90 and 1.90, and coefficients 4πk/λ of 13, 5.5 and 5.5 per μm. Where the polarisations differ much, a real film or powder can be far from their mean, depending on its grains' size and orientation.", "Sunlight (AM1.5G) offers 19.2 mA/cm² above the band gap of 1.82 eV, of which a film 500 nm thick on a mirror, with no reflection at its front, absorbs 11.0 by direct transitions. With only the radiative loss of a perfect absorber with that gap, a film's efficiency would be 15.3%. That is as uncertain as the absorption near the edge.", "The shift exceeds the gap that it corrects, so the strength of the absorption near the edge is uncertain. Where that absorption is strong, the index is uncertain too, even at long wavelengths. In a magnet one shift for all transitions is crude, and those within an ion's own shell, which colour many such crystals, are missing."]}, "run_times": {"this_property": ["HSE06 single point with band energies (10 atoms, 3×3×3 k-mesh, bands at 4 k-points, spin-polarised): 37 s on 16 vCPUs (Intel Xeon).", "r²SCAN+U+rVV10 single point with independent-particle optics (10 atoms, 256 k-points, 128-point k-mesh for the optics, 95 bands, k·p interpolation between the k-points, spin-polarised): 30 s on 16 vCPUs (Intel Xeon).", "r²SCAN+U+rVV10 single point with independent-particle optics (10 atoms, 256 k-points, 1 k-point for the optics, 21 empty bands, spin-polarised): 14 s on 16 vCPUs (AMD EPYC).", "Together these used 22 vCPU-minutes."]}}